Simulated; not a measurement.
{"formula": "Ag2NpBr6", "space_group": "P-31m", "property": "band gap", "method": {"name": "HSE06, without phonons or spin–orbit coupling", "program": "dft", "known_error": "We have no test on such magnets, and in our tests on four magnetic dioxides of actinides HSE06 missed the measured gap by 0.3 eV on average."}, "notes": ["Whether the gap is direct is judged in the zone of the magnetic cell, which is twice as large as the crystal's primitive cell and folds its bands.", "HSE06 with spin–orbit coupling isn't set up here for magnets.", "Spin–orbit coupling, which is left out, splits a partly filled f shell, and may change this gap markedly.", "The remaining notes are on the crystal's structure and ground state.", "A partly filled 5f shell has several states in r²SCAN, and a calculation can end in one that is up to 0.1 eV per atom above the lowest, with another gap and another ranking of the magnetic orders.", "The ground state's moments on neptunium are the spins alone, without the orbital moments that spin–orbit coupling brings. The real moments on neptunium, and their order, may be quite different, or they may vanish.", "r²SCAN puts the filled 5f levels of neptunium too high and the empty ones too low, so the real gap may be much wider than r²SCAN's, as it was by 1.5 to 2 eV in our tests of three dioxides.", "r²SCAN+rVV10 can choose the wrong magnetic order, or give one to a crystal that really has none."], "values": {"band_gap_eV": 2.22, "gap_type": "indirect", "least_direct_gap_eV": 2.28, "band_gap_with_spin_orbit_eV": null}, "structure": {"cell": {"a": 6.881, "c": 6.446}, "sites": [["Ag", "2c", "1/3", "2/3", 0], ["Np", "1a", 0, 0, 0], ["Br", "6k", 0.3243, 0, 0.2578]], "relaxed_in": "r²SCAN+rVV10", "starting_structure": "a calculated one, made by putting other elements into a structure from the Materials Project or the Crystallography Open Database and relaxing it with the learned potential PET-OMat"}, "ground_state": {"method": "r²SCAN+rVV10", "program": "dft", "energy_above_hull_meV_per_atom": null, "band_gap_eV": 1.15, "magnetic_order": "antiferromagnetic"}, "notes_on_the_results": {"notes": ["HSE06 was started in more than one way, since it can stay in whichever state of an open shell it begins with.", "The run that is given began from a filling of the orbitals that a search in PBEsol+U had found, with a U on the d or f orbitals in its semilocal first stage alone.", "It ends 50 meV per atom below the state that HSE06 reaches from r²SCAN+rVV10's moments alone, on the same structure.", "The remaining notes are on the crystal's structure and ground state.", "The f electrons can settle in several states here, and a plain start needn't reach the lowest. So after a first relaxation and search of the magnetic orders, the DFT code searched for it, on coarse settings and with no symmetry imposed. The r²SCAN+rVV10 structure and order were then found again, starting from that search's orbitals. A lower state may still exist, as in a larger cell. The crystal isn't compared with competing phases, since their orbitals weren't searched in that way. The ground state wasn't run with spin–orbit coupling, since such a run can't be started from chosen orbitals here."]}, "run_times": {"this_property": ["HSE06 single point with band energies (18 atoms, 18 k-points, bands at 4 k-points, spin-polarised): 22 min on 16 vCPUs (Intel Xeon).", "HSE06 single point with band energies, 2 runs (18 atoms, 18 k-points, bands at 4 k-points, spin-polarised): 2.5 to 14 min each on 32 vCPUs (Intel Xeon).", "PBEsol+U single point (18 atoms, 12 k-points, spin-polarised): 16 s on 4 vCPUs (Intel Xeon).", "PBEsol+U single point (18 atoms, 12 k-points, spin-polarised): 3.0 min on 16 vCPUs (Intel Xeon).", "PBEsol+U search for the lowest filling of the orbitals (18 atoms, 12 k-points, spin-polarised, light settings): 4.9 min on 4 vCPUs (Intel Xeon).", "Together these used 16 vCPU-hours."]}}